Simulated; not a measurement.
{"formula": "ScIrH3", "space_group": "Cmcm", "property": "Bader charges", "method": {"name": "r²SCAN, with Bader's analysis of the density", "program": "our DFT code", "known_error": "In our tests on over 100 crystals, our DFT code's and VASP's mean charges of an element differed by 0.01 e in the median, and by about 0.3 e at most, in perchlorates, where our DFT code's match a calculation with all the electrons."}, "notes": ["Sites are numbered by element in the order of the structure's list, and are given only where an element's atoms differ by 0.05 e or more.", "A Bader charge is not an oxidation state: in a salt it's usually smaller, and in an alloy it also counts how the atoms share the space.", "Our own script averages the atoms' charges, and gives any maximum of the density on a bond between two like atoms of a non-metal or metalloid to those atoms.", "Electrons between the atoms, as in an electride, count as an atom's unless the density has a maximum there.", "The values leave out spin–orbit coupling."], "structure": {"cell": {"a": 3.684, "b": 10.816, "c": 4.439}, "sites": [["Sc", "4c", 0, 0.1235, 0.25], ["Ir", "4c", 0, 0.4159, 0.25], ["H", "4c", 0, 0.914, 0.25], ["H", "8f", 0, 0.308, 0.5127]], "relaxed_in": "r²SCAN", "starting_structure": "a calculated one, made by putting other elements into a structure from the Materials Project or the Crystallography Open Database and relaxing it with the learned potential PET-OMat"}, "values": {"mean_charges_e": {"Sc": 1.79, "Ir": -0.74, "H": -0.35}, "charges_of_unlike_sites_e": {"H1": -0.28, "H2": -0.39}, "mean_basin_volumes_Å3": {"Sc": 9.8, "Ir": 19.7, "H": 4.9}}, "ground_state": {"method": "r²SCAN", "program": "our DFT code", "energy_above_hull_meV_per_atom": 0, "magnetic_order": "none"}, "run_times": {"this_property": ["Our DFT code, r²SCAN single point with Bader charges (10 atoms, 1,050 k-points): 12 s on 4 vCPUs (AMD EPYC)."]}}